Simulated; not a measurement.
{"formula": "K2PdF4", "space_group": "C2/m", "property": "phonon spectrum", "method": {"name": "harmonic phonons by finite displacements in r²SCAN", "program": "The DFT code for the forces and phonopy 4.13 for the interpolation, with our own scripts for the force constants and sums", "known_error": "In our tests of r²SCAN on insulators without moments, the highest optical frequency at Γ, without any longitudinal shift, was typically 1.3% from the measured one (91 crystals) and the entropy at 298 K 1.2% (62), with nine in ten within about 6 and 4%, but one soft polar mode was 30% too low."}, "notes": ["The force constants are from frozen waves at 9 distinct wavevectors, on a superlattice that is at least 11 Å across.", "The LO–TO splitting is from Born charges and ε∞ found by perturbation theory with r²SCAN.", "The optical frequencies at Γ are without the shift of the longitudinal modes.", "The sums over the modes are given whether or not the crystal survives to each temperature, and leave out anharmonicity and thermal expansion.", "An instability between the calculated wavevectors could be missed, as could a weak one to a uniform strain.", "The Debye temperature is that of a Debye spectrum with the same mean frequency, and can lie far from the usual one, which rests on the sound waves.", "The dispersion's lines are in the reciprocal axes of the conventional cell, and run from Γ up to the wave that doubles the primitive cell. A point with * is interpolated, which is least sure for the lowest branches, and can make a real mode imaginary. At ζ = 0 the longitudinal modes have their shift for that direction.", "Wavevectors q are in the reciprocal axes of the conventional cell.", "The remaining notes are on the crystal's structure and ground state.", "In our tests on compounds of Rh, Ir, Pd, Pt or Au with oxygen or a halogen, the gap in r²SCAN was typically 30 to 50% narrower than HSE06's, which may itself be too wide."], "values": {"has_imaginary_modes": false, "highest_frequency_cm-1": 565, "optical_frequencies_at_gamma_cm-1": [116, 125, 127, 127, 140, 141, 147, 149, 183, 210, 233, 244, 256, 260, 446, 500, 504, 511], "highest_longitudinal_frequency_at_gamma_cm-1": 565, "frequencies_at_zone_boundary_cm-1": {"q = (1, 0, 0)": [45, 62, 71, 86, 89, 117, 125, 142, 148, 153, 158, 196, 224, 245, 257, 258, 269, 442, 507, 509, 537], "q = (1/2, 1/2, 1/2)": [51, 62, 77, 88, 119, 128, 131, 139, 162, 165, 167, 185, 202, 237, 246, 248, 271, 459, 500, 506, 514], "q = (1, 0, 1/2)": [56, 79, 88, 94, 95, 114, 117, 131, 139, 165, 177, 177, 210, 256, 256, 260, 267, 446, 500, 509, 517], "q = (1/2, 1/2, 0)": [58, 59, 79, 95, 104, 115, 130, 140, 143, 160, 174, 182, 222, 233, 241, 248, 267, 463, 501, 505, 544], "q = (0, 0, 1/2)": [59, 69, 92, 104, 112, 123, 128, 139, 147, 155, 175, 179, 192, 244, 246, 260, 262, 444, 502, 503, 530]}, "dispersion_cm-1": {"(ζ, 0, 0)": {"ζ = 0": [0, 0, 0, 116, 125, 127, 135, 140, 147, 149, 171, 183, 210, 244, 247, 256, 269, 446, 500, 504, 542], "ζ = 1/4*": [14, 17, 30, 111, 117, 126, 136, 138, 144, 156, 170, 185, 213, 244, 248, 256, 269, 445, 501, 504, 541], "ζ = 1/2*": [31, 32, 57, 101, 102, 123, 129, 141, 143, 162, 164, 190, 218, 245, 250, 257, 270, 444, 504, 506, 539], "ζ = 3/4*": [42, 48, 77, 85, 93, 119, 125, 142, 147, 154, 162, 195, 222, 245, 254, 257, 269, 443, 506, 508, 537], "ζ = 1": [45, 62, 71, 86, 89, 117, 125, 142, 148, 153, 158, 196, 224, 245, 257, 258, 269, 442, 507, 509, 537]}, "(0, ζ, 0)": {"ζ = 0": [0, 0, 0, 116, 125, 127, 127, 140, 141, 149, 183, 184, 210, 233, 244, 260, 264, 446, 504, 511, 560], "ζ = 1/4*": [23, 32, 65, 100, 122, 123, 133, 136, 146, 162, 167, 182, 217, 231, 243, 254, 265, 452, 504, 506, 557], "ζ = 1/2*": [46, 63, 78, 101, 103, 120, 134, 137, 144, 150, 175, 183, 224, 232, 242, 247, 268, 458, 504, 505, 546], "ζ = 3/4*": [51, 74, 78, 83, 100, 100, 128, 143, 147, 153, 167, 193, 225, 240, 248, 252, 269, 449, 504, 524, 525], "ζ = 1": [45, 62, 71, 86, 89, 117, 125, 142, 148, 153, 158, 196, 224, 245, 257, 258, 269, 442, 507, 509, 537]}, "(0, 0, ζ)": {"ζ = 0": [0, 0, 0, 116, 125, 127, 130, 140, 147, 149, 160, 183, 210, 244, 247, 256, 274, 446, 500, 504, 542], "ζ = 1/8*": [18, 20, 34, 119, 124, 127, 128, 140, 142, 153, 162, 181, 209, 243, 248, 257, 272, 446, 500, 504, 541], "ζ = 1/4": [36, 40, 63, 120, 122, 125, 128, 136, 140, 160, 165, 178, 204, 243, 248, 258, 268, 445, 501, 503, 537], "ζ = 3/8*": [52, 59, 84, 110, 116, 123, 130, 136, 142, 162, 169, 178, 197, 243, 247, 259, 263, 444, 501, 503, 532], "ζ = 1/2": [59, 69, 92, 104, 112, 123, 128, 139, 147, 155, 175, 179, 192, 244, 246, 260, 262, 444, 502, 503, 530]}}, "density_of_states": {"bin_width_cm-1": 40, "percent_of_modes": [1, 11, 14, 20, 11, 7, 16, 0, 0, 0, 0, 5, 11, 4, 0]}, "mean_frequency_cm-1": 221, "mean_frequency_by_element_cm-1": {"K": 135, "Pd": 184, "F": 274}, "debye_temperature_of_the_mean_frequency_K": 425, "widest_gap_cm-1": 162, "branch_groups": [{"branches": 17, "range_cm-1": [0, 280], "kinetic_energy_percent": {"F": 50, "K": 35, "Pd": 14}}, {"branches": 1, "range_cm-1": [442, 463], "kinetic_energy_percent": {"F": 99}}, {"branches": 3, "range_cm-1": [499, 565], "kinetic_energy_percent": {"F": 81, "Pd": 18}}], "zero_point_energy_meV_per_atom": 41.2, "vibrational_free_energy_meV_per_atom": {"50 K": 41, "100 K": 37, "200 K": 20, "298 K": -7, "600 K": -130, "1000 K": -351}, "vibrational_entropy_J_per_K_mol_atoms": {"50 K": 3.4, "100 K": 10.3, "200 K": 22.0, "298 K": 30.4, "600 K": 46.7, "1000 K": 59.1}, "isochoric_heat_capacity_J_per_K_mol_atoms": {"50 K": 6.5, "100 K": 13.6, "200 K": 19.7, "298 K": 22.1, "600 K": 24.1, "1000 K": 24.6}, "isochoric_specific_heat_at_298_K_J_per_g_K": 0.594, "mean_on_site_force_constant_N_per_m": {"K": 47, "Pd": 394, "F": 110}, "rms_displacement_along_one_axis_at_298_K_Å": {"K": 0.137, "Pd": 0.114, "F": 0.144}, "rms_displacement_along_one_axis_at_0_K_Å": {"K": 0.061, "Pd": 0.042, "F": 0.07}, "rms_displacement_by_axis_at_298_K_Å": {"K": {"a": 0.141, "b": 0.135, "c": 0.133}, "Pd": {"a": 0.121, "b": 0.103, "c": 0.118}, "F": {"a": 0.155, "b": 0.127, "c": 0.151}}}, "structure": {"cell": {"a": 9.47, "b": 5.909, "c": 4.292, "beta": 91.38}, "sites": [["K", "4i", 0.3484, 0, 0.2787], ["Pd", "2a", 0, 0, 0], ["F", "8j", 0.1078, 0.2394, 0.2209]], "relaxed_in": "r²SCAN", "starting_structure": "a calculated one from the Materials Project"}, "ground_state": {"method": "r²SCAN", "program": "dft", "energy_above_hull_meV_per_atom": 0, "magnetic_order": "none"}, "notes_on_the_results": {"notes": ["The zone's boundary is listed only where a wave doubles the cell. The softest mode there has 49% of its kinetic energy on Pd, 27% on F and 24% on K, and moves the atoms mostly along c. Pd moves furthest."]}, "run_times": {"this_property": ["r²SCAN single point, 15 runs (7 atoms, 256 k-points): 18 to 27 s each on 4 vCPUs (AMD EPYC), summing to 6.1 min.", "r²SCAN single point, 70 runs: from 10 s (14 atoms, 128 k-points) to 28 s (28 atoms, 64 k-points) on 16 vCPUs (AMD EPYC), summing to 19 min.", "r²SCAN DFPT permittivity and Born charges with their ground state (7 atoms, 120 k-points, further k-points of its own for the field's response): 11 s on 16 vCPUs (AMD EPYC).", "phonopy, phonon spectrum and thermal properties from given force constants (7 atoms): 2 s on 4 vCPUs (Intel Xeon).", "phonopy, phonon density of states from given force constants (7 atoms): 2 s on 4 vCPUs (Intel Xeon).", "phonopy, phonon dispersion from given force constants (7 atoms): 1 s on 4 vCPUs (Intel Xeon).", "Together these used 5.5 vCPU-hours."]}}